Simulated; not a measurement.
{"formula": "CrRu5Si4", "space_group": "P4/mmm", "property": "electric field gradients and quadrupole couplings", "method": {"name": "r²SCAN", "program": "dft", "known_error": "In our tests on 74 crystals, none a known magnet or with a U, 83 quadrupole couplings lay typically 10% from the measured ones, but small ones can be far off, and in four salts with nearly degenerate d orbitals Fe's Mössbauer splittings were mostly 1.6 to 3 times too large."}, "notes": ["The gradients are for atoms at rest. Vzz is the tensor's principal value of largest size. A coupling is the size of eQVzz/h, for the isotope's tabulated quadrupole moment Q (Stone, IAEA, INDC(NDS)-0833, 2021). A site's number counts its element's sites in the structure's order.", "The gradients are those of the magnetic state, whose order, uneven filling of the orbitals or slight distortion can give a site a gradient or an asymmetry that the structure's symmetry forbids. Where it makes a site's atoms differ, the largest is given. An NQR line leaves out the hyperfine field of that order, which would split it.", "The remaining notes are on the crystal's structure and ground state.", "r²SCAN puts the magnetic metals Cr, Fe and Co too low in energy beside many of their compounds, so one that has been made can seem unstable, most of all where that element is among its competing phases.", "r²SCAN can give a metal moments that are too large, or that the real one lacks, and can choose the wrong order."], "values": {"sites": {"Cr": {"Vzz_1e21_V_per_m2": 1.88, "asymmetry": 0.0, "Vzz_axis": "along c", "isotope": "53Cr", "quadrupole_coupling_size_MHz": 6.81, "highest_NQR_line_MHz": 3.4}, "Ru1": {"Vzz_1e21_V_per_m2": -1.0, "asymmetry": 0.0, "isotope": "101Ru", "quadrupole_coupling_size_MHz": 11.1, "highest_NQR_line_MHz": 3.32}, "Ru2": {"Vzz_1e21_V_per_m2": 1.49, "asymmetry": 0.0, "isotope": "101Ru", "quadrupole_coupling_size_MHz": 16.6, "highest_NQR_line_MHz": 4.99}, "Ru3": {"Vzz_1e21_V_per_m2": -1.3, "asymmetry": 0.0, "isotope": "101Ru", "quadrupole_coupling_size_MHz": 14.5, "highest_NQR_line_MHz": 4.34}, "Si1": {"Vzz_1e21_V_per_m2": -0.61, "asymmetry": 0.0}, "Si2": {"Vzz_1e21_V_per_m2": 0.1, "asymmetry": 0.0}}}, "structure": {"cell": {"a": 2.905, "c": 14.9}, "sites": [["Cr", "1a", 0, 0, 0], ["Ru", "1d", 0.5, 0.5, 0.5], ["Ru", "2h", 0.5, 0.5, 0.1131], ["Ru", "2h", 0.5, 0.5, 0.3056], ["Si", "2g", 0, 0, 0.2025], ["Si", "2g", 0, 0, 0.4013]], "relaxed_in": "r²SCAN", "starting_structure": "a calculated one from the Alexandria database"}, "ground_state": {"method": "r²SCAN", "program": "dft", "energy_above_hull_meV_per_atom": 58, "magnetic_order": "antiferromagnetic"}, "notes_on_the_results": {"notes": ["By Löwdin's projections, Cr's d orbitals hold 4.88 electrons, and dxy + dx²−y² − (dxz + dyz)/2 − dz² is +0.03, with z along the axis of Vzz. These counts move charge from anions to cations, so they compare only between sites with like neighbours, and to about 0.03 electron. A positive imbalance makes Vzz more positive, but uneven p orbitals, which aren't counted, often outweigh it.", "At Ru1, Ru2, Ru3, Si1 and Si2, a coarser mesh of k-points may change the gradient by up to a quarter, or by 0.04 × 10²¹ V/m² where it is small."]}, "run_times": {"this_property": ["r²SCAN single point with electric field gradients, 2 runs (20 atoms, spin-polarised): 18 s (400 k-points) and 34 s (1,024 k-points) on 16 vCPUs (AMD EPYC).", "r²SCAN single point (20 atoms, 576 k-points, spin-polarised): 32 s on 16 vCPUs (AMD EPYC).", "Together these used 22 vCPU-minutes."]}}